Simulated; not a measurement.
{"formula": "HfTa4Mo", "space_group": "C2/m", "property": "optical response and colour of a metal", "method": {"name": "r²SCAN", "program": "dft", "known_error": "In our tests on 21 metals, its reflectance near 633 nm missed the measured one by 4 percentage points in the median, but by 19 to 28 in copper, TiN and AuAl₂, and in an earlier test by 38 in VN."}, "notes": ["The spectrum is that of independent particles, without local fields or spin–orbit coupling. The free electrons' damping isn't calculated, but taken as 0.1 eV. The transitions between bands are smeared by 0.1 eV, and their lifetimes, which would smooth peaks and dips, are left out.", "A reflectance is a flat surface's at normal incidence, and the colour is that of its mirror reflection in daylight. They and ε are means over polarisations. The film is free-standing and has that mean ε, and the sunlight is AM1.5G. The sphere is far smaller than the wavelength, and a value for a range is a mean over photon energy.", "The lowest plasmon is taken as the first energy at which ε₁ rises through zero with an ε₂ under 2, or under 5 if that zero is sharp. The strongest peak of energy loss can lie far higher. Over 8 eV ε₁ often grazes zero, so the plasmon can be many eV wide, and another zero could have counted. Its energy hasn't been tested against measurement."], "structure": {"cell": {"a": 10.373, "b": 3.258, "c": 6.84, "beta": 109.03}, "sites": [["Hf", "2a", 0, 0, 0], ["Ta", "4i", 0.3279, 0, 0.1796], ["Ta", "4i", 0.3417, 0, 0.6504], ["Mo", "2c", 0, 0, 0.5]], "relaxed_in": "r²SCAN", "starting_structure": "a calculated one from the Alexandria database"}, "values": {"unscreened_plasma_energy_of_free_electrons_eV": 5.9, "least_unscreened_plasma_energy_over_polarisations_eV": 4.99, "polarisation_of_plasmon_and_onset": "in the direction in which the crystal conducts best", "lowest_plasmon_eV": 21.19, "interband_onset_eV": null, "reflectance_percent": {"450 nm": 47, "550 nm": 51, "633 nm": 57, "650 nm": 59}, "permittivity_at_633_nm": {"ε1": -4.2, "ε2": 17}, "interband_ε2": {"0.5 eV": 79, "0.75 eV": 44, "1 eV": 28, "1.25 eV": 24, "1.5 eV": 22, "2 eV": 17, "3 eV": 17, "5 eV": 16}, "plasmonic_quality_−ε1/ε2_at_633_nm": 0.24, "colour_CIELAB": {"L*": 77, "a*": 3, "b*": 4, "C*": 5}, "sunlight_absorbed_by_an_opaque_piece_percent": 36, "daylight_through_a_10_nm_film_percent": 27, "width_of_hyperbolic_range_eV": 0.0, "absorption_of_a_small_sphere_in_water_um2_per_um3": {"400 to 700 nm": 15, "700 to 1350 nm": 4.6}, "mean_interband_ε2_from_800_to_2500_nm": 35}, "ground_state": {"method": "r²SCAN", "program": "dft", "energy_above_hull_meV_per_atom": 92, "magnetic_order": "none"}, "notes_on_the_results": {"notes": ["The free electrons' plasma energy is 5.90 eV (7.0 along b, 5.5 at 50° from a and 5.0 at 31° from c). The plasmon is given for light polarised in the direction in which the crystal conducts best. That polarisation's ε₁ first rises through zero at 2.42 eV, but with an ε₂ of 15 that is too damped to count as a plasmon. The lowest zero that is sharp, or has little loss, is the plasmon at 21.19 eV.", "For light polarised in the direction in which the crystal conducts best, the ε₂ of the transitions between bands is already over 1 at 0.3 eV, the lowest energy that is looked at, so no onset is given. A clear window, in which it stays under 1 just above the plasmon, is looked for only where the plasmon lies under 5 eV.", "At 633 nm, depending on the polarisation, the reflectance runs from 56 to 59%, a contrast of 3 points.", "The absorption of a small sphere of it in water has no strong, clear peak between 0.5 and 5 eV, but rises to 32 μm² per μm³ by 5 eV. The sphere's plasmon needs ε₁ near −3.5 and a small ε₂.", "From 3.57 eV to 4.33 eV, ε₁ is negative for one polarisation and positive for another, and that is the widest of several such stretches. But to count as hyperbolic it has to be larger in size than ε₂ in both, and no such range is 0.05 eV wide. Within that stretch it comes nearest at 4.04 eV, where ε is −0.59 + 14i along b and 1.4 + 15i at 32° from c."]}, "run_times": {"this_property": ["r²SCAN single point with independent-particle optics (6 atoms, 648 k-points, 324-point k-mesh for the optics, 112 bands, k·p interpolation between the k-points): 3.0 min on 4 vCPUs (Intel Xeon)."]}}